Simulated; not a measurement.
{"molecule": "PtMe3(OH)", "what": "The cross section and rate for the ionisation of hydroxotrimethylplatinum by electrons, with its polarisability, in the gas", "formula": "C3H10OPt", "ligands": {"Me": "methyl", "OH": "hydroxo"}, "about": "Each species is calculated as one molecule in vacuum, in its lowest form found. Molecules are chosen to fill series, and some have never been made.", "series": ["The ions of MMe3(OH), in the gas", "The ions of PtMe3X, in the gas"], "method": {"structure": "The lowest form found of the neutral, a singlet, from starts that the learned potential OrbMol-v2 proposed. It was relaxed in ωB97X-D3(BJ), in PySCF.", "cross_section": "The binary-encounter-Bethe (BEB) model of Kim and Rudd (Phys. Rev. A 50, 3954), a formula with no fitted constant, on the binding and kinetic energies of Hartree–Fock orbitals from PySCF 2.15.1. Those are in def2-TZVP. The level with the largest share (95%) of the orbital that ωB97X-D3(BJ)'s ion lacks is moved to ωB97M-V's vertical ionisation energy, as is any that lies above that, and the others keep Hartree–Fock's energies, which are often too deep. The rates depend strongly on those levels, so they're rougher than the peak. It's the total over all the ions that a collision gives, but leaves out excitation followed by autoionisation. Orbitals of like energies are listed together. Atoms beyond Ne have that basis uncontracted, and SBKJC core potentials, after Huo and Kim (Chem. Phys. Lett. 319, 576). Ionisation from those cores is left out.", "on_G₀W₀'s_levels": "The same sum, on ωB97X-D3(BJ)'s orbitals in that basis, with their binding energies from PySCF's G₀W₀ (density-fitted, by analytic continuation), and with no level moved. Each estimates a band of the photoelectron spectrum, without spin–orbit coupling, though beyond about 20 eV a real band often breaks up into satellites. Levels that DFT puts deeper than 40 eV only keep DFT's energies, and are marked so. A level's make-up is Löwdin's, in the free atoms' orbitals.", "dipole_and_polarisability": "ωB97M-V without its VV10 term, in PySCF, with all electrons in x2c-TZVPPall and diffuse functions. The polarisability is the electronic part alone, from the dipole in small static fields."}, "checks_against_measurements": ["On 1 measured peak cross section of a transition metal's compound, BEB on Hartree–Fock's levels is off by 0.30 Å² (2.0%), but that is too few to judge. BEB on G₀W₀'s levels is off by 9.7%.", "The rates, and the cross sections away from the peak, aren't checked.", "On 23 measured first photoelectron bands of transition metals' compounds (mostly closed shells), G₀W₀ is off by a mean of 0.25 eV (2.6%) and at most 0.7 eV, which passes the limit of 5% that was set beforehand. Their deeper levels aren't checked.", "On 16 measured polarisabilities (of hydrides, halides, three metallocenes and OsO4), ωB97M-V is off by a mean of 0.31 Å³ (3.6%), which passes the limit of 6% that was set beforehand, as do its trends. It had no case like this one, so this counts as unchecked."], "vertical_ionisation_energy_eV": {"ωB97M-V": 8.78, "PBE0-D3(BJ)": 8.6, "r²SCAN-D4": 8.44, "B2GP-PLYP-D3(BJ)": 8.78, "CCSD(T)": 8.9}, "Hartree–Fock_orbitals_[binding_eV,kinetic_eV,electrons]": [[10.3, 56.5, 2, "moved to the ionisation energy"], [11.1, 54.7, 2], [11.9, 58.4, 2], [12.0, 42.7, 2], [12.3, 58.0, 2], [13.6, 45.9, 4], [14.2, 48.8, 2], [14.8, 30.4, 4], [15.2, 27.5, 2], [16.4, 31.1, 4], [16.8, 35.2, 2], [17.7, 44.8, 2], [24.8, 35.2, 2], [25.4, 34.9, 2], [26.0, 32.1, 2], [33.9, 72.6, 2], [72.0, 63.9, 6], [122.2, 49.1, 2], [305.9, 436.0, 6], [557.9, 794.5, 2]], "BEB_cross_section_Å²": {"10 eV": 0.149, "12 eV": 0.468, "15 eV": 1.78, "20 eV": 5.3, "30 eV": 10.6, "50 eV": 15.2, "70 eV": 16.3, "100 eV": 16.1, "200 eV": 13.2, "500 eV": 7.9, "1000 eV": 4.83}, "its_peak": {"eV": 80, "Å²": 16.4}, "BEB_rate_coefficient_for_Maxwellian_electrons_m³_per_s": {"kT = 2 eV": {"value": 3.3e-16, "with_the_methods'_highest_and_lowest_ionisation_energies": [3.2e-16, 3.8e-16]}, "kT = 3 eV": {"value": 2.8e-15, "with_the_methods'_highest_and_lowest_ionisation_energies": [2.7e-15, 3e-15]}, "kT = 5 eV": {"value": 1.9e-14, "with_the_methods'_highest_and_lowest_ionisation_energies": [1.9e-14, 2e-14]}, "kT = 10 eV": {"value": 1.1e-13, "with_the_methods'_highest_and_lowest_ionisation_energies": [1e-13, 1.1e-13]}}, "on_G₀W₀'s_levels": {"G₀W₀_levels_[binding_eV,kinetic_eV,electrons,make-up]": [[8.8, 58.3, 2, "43% Pt 5d, 33% O 2p"], [9.7, 64.8, 2, "69% Pt 5d"], [9.8, 57.3, 2, "69% O 2p"], [10.2, 58.9, 2, "74% Pt 5d"], [10.9, 45.0, 2, "41% C 2p, 27% Pt 5d"], [12.4, 41.1, 4, "40% C 2p, 23% Pt 5d"], [12.8, 49.8, 2, "47% Pt 5d, 28% C 2p"], [13.5, 36.5, 2, "47% C 2p, 24% Pt 5d"], [13.7, 29.0, 2, "57% C 2p, 37% H 1s"], [14.1, 27.9, 2, "58% C 2p, 37% H 1s"], [15.0, 29.3, 4, "52% C 2p, 29% H 1s"], [15.2, 33.3, 2, "43% C 2p, 24% H 1s"], [15.9, 45.1, 2, "41% O 2p, 23% Pt 5d"], [21.8, 36.3, 2, "52% C 2s, 39% H 1s"], [22.4, 35.8, 2, "53% C 2s, 39% H 1s"], [22.9, 32.9, 2, "53% C 2s, 38% H 1s"], [28.8, 73.3, 2, "75% O 2s"], [64.1, 64.5, 6, "99% Pt 5p", "DFT's"], [110.0, 50.3, 2, "97% Pt 5s", "DFT's"], [280.0, 435.6, 6, "99% C 1s", "DFT's"], [521.8, 793.9, 2, "100% O 1s", "DFT's"]], "BEB_cross_section_Å²": {"10 eV": 0.182, "12 eV": 1.05, "15 eV": 3.12, "20 eV": 7.53, "30 eV": 13.5, "50 eV": 18.3, "70 eV": 19.3, "100 eV": 18.9, "200 eV": 15.2, "500 eV": 8.99, "1000 eV": 5.47}, "its_peak": {"eV": 75, "Å²": 19.4}, "BEB_rate_coefficient_for_Maxwellian_electrons_m³_per_s": {"kT = 2 eV": 5.7e-16, "kT = 3 eV": 4.4e-15, "kT = 5 eV": 2.7e-14, "kT = 10 eV": 1.4e-13}, "agreement": "Its first level, at 8.81 eV, is within 1% of ωB97M-V's vertical ionisation energy without its spin–orbit shift. Its peak is 18% above that on Hartree–Fock's levels, and its rate at kT = 3 eV is 60% above theirs."}, "in_ωB97M-V": {"dipole_moment_D": 2.23, "mean_polarisability_Å³": 12.7}, "atoms_in_ωB97X-D3(BJ)_Å": "Pt 0.000 0.000 0.000; C 0.351 0.248 1.951; H -0.426 -0.301 2.504; H 1.343 -0.175 2.167; H 0.325 1.313 2.217; C 1.340 1.444 -0.506; H 1.459 2.231 0.254; H 1.088 1.926 -1.464; H 2.299 0.908 -0.612; C -1.187 1.643 -0.113; H -2.107 1.377 0.433; H -0.780 2.577 0.301; H -1.438 1.817 -1.174; O -0.159 -1.961 0.126; H -0.066 -2.384 0.986", "run_times": ["ωB97X-D3(BJ) relaxations of a neutral species, with its vibrations, and its single points in four functionals and with spin–orbit coupling, and its ions at that structure, its Hartree–Fock orbitals and its dipole in small fields, in PySCF (15 atoms): 771 s on 8 vCPUs (AMD EPYC).", "ωB97X-D3(BJ) single points of a neutral and its cation, with the neutral's Hartree–Fock orbitals and G0W0 levels, in PySCF (15 atoms): 75 s on 4 vCPUs (AMD EPYC)."]}